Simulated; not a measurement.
{"material": "ZrNiP2", "space_group": "P4/nmm (129)", "method": "Plane-wave PAW DFT in our DFT code, on a perfect, fully ordered crystal, which may really be disordered, or stable only at another pressure or temperature. The main method, r²SCAN, relaxed it at 0 K within its space group, and searched its primitive cell for a lower electronic or magnetic state. Its Fermi surface is in r²SCAN, PBEsol, LAK (the meta-GGA of Lebeda, Aschebrock and Kümmel), HSE06 and r²SCAN with spin–orbit coupling, all from that structure and any moments, with no further search. Spin–orbit coupling is left out unless it's named. The interpolated bands were cut into sheets at a row of energies, for a thermal mean at 295 K, and Chambers's formula was summed over the electrons' semiclassical orbits on them, without magnetic breakdown. Except in any section on phonons, the scattering isn't calculated. Every state is assumed to have either the same mean free path λ or the same relaxation time, whose size then cancels from the weak-field Hall coefficient.", "definitions": "The Hall tensor R is that of E = (R B) × J, and is negative for electrons. Its mean is a third of its trace. The Hall density is 1/|eR|, from that mean, and counts the carriers only for a single round pocket. ρλ is the resistivity times an equal path, and its mean is that of the mean conductivity. The Hall mobility is the size of the mean R over the mean resistivity, so in an anisotropic metal it mixes directions. It's left out where the anisotropy is extreme, or puts it above the mobility for every choice of axes. The ballistic conductance is per area of the named plane. x lies along a, y in the plane of a and b, and z at right angles to both.", "tests": "Our tests, as shares of a Hall tensor's largest component (or of 0.5e-10 m³/C, if that is more), for assumed scattering: in the main method, finer meshes and sheets moved about 4,000 metals' tensors at 0 K by a median 0.3%, about one in 100 by over 10%, and the worst by 56%. Our own sum over the triangles stands in for the orbits where the usual sheets failed, where ρλ differs over tenfold between directions, or where the tensors at 0 and 295 K lie very far apart. In PBEsol, VASP with BoltzTraP2 repeated 131 cells of up to 8 atoms within a median 2.5% for equal paths and 5% for equal times, though a tenth were over about 20% off, and the worst 73%. The finer settings moved the mean transverse magnetoresistance at 100 T nm by a median 0.3% of itself and up to 20%, where it's over 0.001%. HSE06's k-mesh is twice as coarse as the others', and neither it nor the phonons' meshes were tested.", "lab_check": "Our Hall coefficients missed their lab check, which was fixed beforehand for equal paths. In 15 nonmagnetic compounds at room temperature, two of them silicides and none an aluminide, the main method's differed from the measured ones by a median 59%, with one sign wrong, and 5 of 14 elements' signs were wrong too. For equal times the compounds' differed by 57%, with no sign wrong. With the phonons' own scattering they differed by 39%, with no sign wrong, in the 14 that gave a value. Most of the measurements are of films or were read off figures, and three doubtful ones were left out. Other studies of three of our worst misses, which we looked for only afterwards, differ from those used by up to tenfold and lie nearer to ours, so these figures may overstate our errors up to twofold.", "doubts": ["Some of these results are doubtful; see the notes after them."], "with_the_phonons'_scattering": {"method": "The linearised Boltzmann equation was solved at 295 K, at each functional's own 0 K lattice and without spin–orbit coupling, with harmonic phonons and their couplings from density-functional perturbation theory. It leaves out thermal expansion, anharmonicity, defects and all other scattering. The mean free path is ρλ over the resistivity, averaged over three axes.", "by_method": {"r²SCAN": {"Hall_coefficient_1e-10_m3_C": {"field along a": 0.218, "field along c": -3.08, "mean": -0.882}, "resistivity_uohm_cm": {"along a": 20.1, "along c": 68.1, "mean": 26.3}, "mean_free_path_nm": 7.78, "Hall_mobility_cm2_V_s": 3.4, "cell_lengths_A": [3.597, 3.597, 8.95]}}, "the_resistivity's_lab_check": "This method missed its lab check. At room temperature the main method differed from the measured phonon-limited resistivities of 10 compounds by a factor of 1.6 on average (7 too low). Studies of one compound can differ by 70%. It differed from 16 less certain values, most of which include defects' resistance, by a factor of 1.9 on average (15 too low)."}, "Hall_coefficient_at_295_K_for_assumed_scattering_1e-10_m3_C": {"r²SCAN": {"equal_mean_free_paths": {"field along a": -1.59, "field along c": -4.03, "mean": -2.4}, "equal_relaxation_times": {"field along a": -3.55, "field along c": -3.58, "mean": -3.56}}, "PBEsol": {"equal_mean_free_paths": {"field along a": -0.802, "field along c": -3.87, "mean": -1.82}, "equal_relaxation_times": {"field along a": -3.51, "field along c": -3.8, "mean": -3.61}}, "LAK": {"equal_mean_free_paths": {"field along a": -2.34, "field along c": -4.23, "mean": -2.97}, "equal_relaxation_times": {"field along a": -3.62, "field along c": -3.41, "mean": -3.55}}, "HSE06": {"equal_mean_free_paths": {"field along a": -0.939, "field along c": -3.76, "mean": -1.88}, "equal_relaxation_times": {"field along a": -2.73, "field along c": -2.39, "mean": -2.62}}, "r²SCAN with spin–orbit coupling": {"equal_mean_free_paths": {"field along a": -1.83, "field along c": -4.15, "mean": -2.6}, "equal_relaxation_times": {"field along a": -3.73, "field along c": -3.56, "mean": -3.68}}}, "its_mean_for_equal_paths": {"sign": "All 5 methods with a value have it negative, though they share that assumption.", "range_across_methods_1e-10_m3_C": 1.15, "as_percent_of_their_mean_size": 49.0}, "from_that_mean": {"r²SCAN": {"sign": "as of electrons", "Hall_density_1e22_per_cm3": 2.6, "Hall_density_per_atom": 0.376, "Hall_mobility_for_each_nm_of_path_cm2_V_s": 1.19}, "PBEsol": {"sign": "as of electrons", "Hall_density_1e22_per_cm3": 3.42, "Hall_density_per_atom": 0.495, "Hall_mobility_for_each_nm_of_path_cm2_V_s": 0.914}, "LAK": {"sign": "as of electrons", "Hall_density_1e22_per_cm3": 2.1, "Hall_density_per_atom": 0.304, "Hall_mobility_for_each_nm_of_path_cm2_V_s": 1.47}, "HSE06": {"sign": "as of electrons", "Hall_density_1e22_per_cm3": 3.32, "Hall_density_per_atom": 0.481, "Hall_mobility_for_each_nm_of_path_cm2_V_s": 1.01}, "r²SCAN with spin–orbit coupling": {"sign": "as of electrons", "Hall_density_1e22_per_cm3": 2.4, "Hall_density_per_atom": 0.347, "Hall_mobility_for_each_nm_of_path_cm2_V_s": 1.29}}, "by_band_in_r²SCAN_for_equal_paths": {"about": "The bands near the Fermi level, upwards in energy, but for those with next to no part. Two that a screw axis sticks together on a face of the zone count as one.", "bands": [{"percent_of_the_conductivity": 35.6, "part_of_the_mean_Hall_coefficient_1e-10_m3_C": 8.31}, {"percent_of_the_conductivity": 64.4, "part_of_the_mean_Hall_coefficient_1e-10_m3_C": -10.7}]}, "magnetoresistance": {"about": "The rise of the resistivity in a field, in % and to no finer than 0.001, for equal paths. It depends only on the field times the path. A mean is over fields and currents along x, y and z. These values have no lab check.", "transverse_mean": {"r²SCAN": {"100 T nm": 2.8, "1000 T nm": 76.0}, "PBEsol": {"100 T nm": 2.8, "1000 T nm": 78.0}, "LAK": {"100 T nm": 2.8, "1000 T nm": 75.0}, "HSE06": {"100 T nm": 2.5, "1000 T nm": 73.0}, "r²SCAN with spin–orbit coupling": {"100 T nm": 3.0, "1000 T nm": 78.0}}, "longitudinal_mean": {"r²SCAN": {"100 T nm": 1.7, "1000 T nm": 21.0}, "PBEsol": {"100 T nm": 1.7, "1000 T nm": 20.0}, "LAK": {"100 T nm": 1.7, "1000 T nm": 21.0}, "HSE06": {"100 T nm": 1.7, "1000 T nm": 23.0}, "r²SCAN with spin–orbit coupling": {"100 T nm": 1.7, "1000 T nm": 20.0}}, "in_r²SCAN_at_100_T_nm": {"field along x": {"current along x": 0.92, "current along y": 1.5, "current along z": 3.8}, "field along y": {"current along x": 1.5, "current along y": 0.92, "current along z": 3.8}, "field along z": {"current along x": 3.1, "current along y": 3.1, "current along z": 3.3}}}, "Fermi_surface": {"r²SCAN": {"rho_lambda_1e-16_ohm_m2": {"along a": 15.2, "along c": 56.1, "mean": 20.1}, "mean_speed_1e5_m_s": 6.24, "ballistic_conductance_1e15_S_m2": {"(001)": 0.201, "(100)": 0.453, "(110)": 0.424, "(101)": 0.427, "(111)": 0.412}}, "PBEsol": {"rho_lambda_1e-16_ohm_m2": {"along a": 15.2, "along c": 53.6, "mean": 19.9}, "mean_speed_1e5_m_s": 6.1, "ballistic_conductance_1e15_S_m2": {"(001)": 0.206, "(100)": 0.455, "(110)": 0.427, "(101)": 0.43, "(111)": 0.415}}, "LAK": {"rho_lambda_1e-16_ohm_m2": {"along a": 15.3, "along c": 57.9, "mean": 20.3}, "mean_speed_1e5_m_s": 6.18, "ballistic_conductance_1e15_S_m2": {"(001)": 0.198, "(100)": 0.451, "(110)": 0.421, "(101)": 0.425, "(111)": 0.41}}, "HSE06": {"rho_lambda_1e-16_ohm_m2": {"along a": 14.1, "along c": 49.9, "mean": 18.6}, "mean_speed_1e5_m_s": 7.69, "ballistic_conductance_1e15_S_m2": {"(001)": 0.222, "(100)": 0.49, "(110)": 0.457, "(101)": 0.463, "(111)": 0.445}}, "r²SCAN with spin–orbit coupling": {"rho_lambda_1e-16_ohm_m2": {"along a": 15.3, "along c": 55.9, "mean": 20.2}, "mean_speed_1e5_m_s": 6.19, "ballistic_conductance_1e15_S_m2": {"(001)": 0.201, "(100)": 0.451, "(110)": 0.421, "(101)": 0.425, "(111)": 0.41}}}, "at_0_K": {"Hall_coefficient_1e-10_m3_C": {"r²SCAN": {"equal_mean_free_paths": {"field along a": -1.17, "field along c": -4.19, "mean": -2.18}, "equal_relaxation_times": {"field along a": -3.74, "field along c": -3.69, "mean": -3.72}}}, "largest_change_of_a_component_with_finer_meshes_and_sheets_in_r²SCAN": {"equal_mean_free_paths": {"1e-10_m3_C": 0.004, "percent_of_the_largest_component": 0.1}, "equal_relaxation_times": {"1e-10_m3_C": 0.011, "percent_of_the_largest_component": 0.3}}}, "copper_calculated_likewise": {"Hall_coefficient_at_295_K_1e-10_m3_C": {"with_the_phonons'_scattering": {"r²SCAN": -0.399, "PBEsol": -0.389, "RPBE": -0.477}, "equal_mean_free_paths": {"r²SCAN": -0.357, "PBEsol": -0.358, "LAK": -0.35, "HSE06": -0.375}, "equal_relaxation_times": {"r²SCAN": -0.452, "PBEsol": -0.453, "LAK": -0.444, "HSE06": -0.472}}, "transverse_magnetoresistance_at_100_T_nm_percent": {"r²SCAN": 0.027, "PBEsol": 0.027, "LAK": 0.027, "HSE06": 0.028}}, "structure_in_r²SCAN": {"conventional_cell": {"lengths_A": [3.5965, 3.5965, 8.9504], "angles_deg": [90.0, 90.0, 90.0]}, "primitive_vectors_A": [[3.5965, 0.0, 0.0], [0.0, 3.5965, 0.0], [0.0, 0.0, 8.9504]], "fractional_sites": [["Zr", 0.5, 0.0, 0.2695], ["Zr", 0.0, 0.5, 0.7305], ["Ni", 0.0, 0.0, 0.0], ["Ni", 0.5, 0.5, 0.0], ["P", 0.0, 0.0, 0.5], ["P", 0.5, 0.5, 0.5], ["P", 0.5, 0.0, 0.8471], ["P", 0.0, 0.5, 0.1529]]}, "notes_on_the_results": {"doubts": ["For a field along at least one axis, the Hall coefficient's sign depends on the scattering.", "In r²SCAN its bands' parts of the mean Hall coefficient for equal paths nearly cancel, so unequal scattering could change even its sign.", "In r²SCAN its ρλ differs 3.7-fold between directions, so a polycrystal's Hall coefficient can lie far from this mean."]}, "run_times": ["r²SCAN relaxation of the crystal, with a search for lower electronic states, in our DFT code (8 atoms): 105 s on 32 vCPUs (AMD EPYC 9755).", "r²SCAN Fermi sheets at 295 K, with their orbits in a magnetic field, in our DFT code (8 atoms): 419 s on 16 vCPUs (AMD EPYC 9755).", "r²SCAN Fermi sheets at 0 K, with their orbits in a magnetic field, in our DFT code, 2 runs (8 atoms): 16 to 124 s each on 16 vCPUs (AMD EPYC, Intel Xeon).", "PBEsol Fermi sheets at 295 K, with their orbits in a magnetic field, in our DFT code (8 atoms): 112 s on 16 vCPUs (Intel Xeon).", "LAK Fermi sheets at 295 K, with their orbits in a magnetic field, in our DFT code (8 atoms): 240 s on 16 vCPUs (Intel Xeon).", "HSE06 Fermi sheets at 295 K, with their orbits in a magnetic field, in our DFT code (8 atoms): 180 s on 16 vCPUs (Intel Xeon).", "r²SCAN with spin–orbit coupling Fermi sheets at 295 K, with their orbits in a magnetic field, in our DFT code (8 atoms): 160 s on 16 vCPUs (AMD EPYC).", "r²SCAN phonons and their Hall coefficient, in our DFT code (8 atoms): 1,519 s on 32 vCPUs (Intel Xeon)."]}